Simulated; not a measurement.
{"formula": "CsBiGeS4", "space_group": "P2_1/c", "property": "relaxed structure and ground state", "method": {"name": "RPBE", "program": "dft", "in_general": "The crystal is relaxed with density functional theory in a plane-wave PAW code, using RPBE, a GGA functional, with spin. DFT starts from a learned potential's guess (PET-MAD or PET-OMat) where that lies near the starting structure, and from the starting structure too where the guess goes far. A few collinear magnetic orders are tried wherever a moment survives, and the relaxation keeps the starting symmetry unless such an order lowers it. All this is at 0 K, for perfectly ordered crystals, without zero-point energy, spin–orbit coupling, a Hubbard U or long-range dispersion forces.", "caveats": ["Spin–orbit coupling, which is left out, may narrow this gap. In our tests on 266 insulators with bismuth, pooled over methods from PBE and r²SCAN to hybrids and G₀W₀, it took 0.45 eV off the gap in the median, and up to 1.7."]}, "values": {"volume_Å3_per_atom": 35.21, "density_g_per_cm3": 3.66, "formation_energy_eV_per_atom": -0.635, "band_gap_eV": 2.42, "least_direct_gap_eV": 2.42, "magnetic_order": "none"}, "structure": {"cell": {"a": 6.947, "b": 7.576, "c": 20.187, "beta": 111.9}, "sites": [["Cs", "4e", 0.2344, 0.2386, 0.4659], ["Bi", "4e", 0.3029, 0.6524, 0.2745], ["Ge", "4e", 0.1272, 0.2227, 0.663], ["S", "4e", 0.1684, 0.1704, 0.7791], ["S", "4e", 0.2093, 0.7192, 0.3983], ["S", "4e", 0.2531, 0.5213, 0.1338], ["S", "4e", 0.3114, 0.0387, 0.1526]], "relaxed_in": "RPBE", "starting_structure": "a measured one from the Crystallography Open Database", "before_relaxation": {"space_group": "P2_1/c", "cell": {"a": 6.547, "b": 6.928, "c": 18.888, "beta": 110.17}, "sites": [["Cs", "4e", 0.2272, 0.2452, 0.4649], ["Bi", "4e", 0.3212, 0.6867, 0.2776], ["Ge", "4e", 0.1243, 0.2187, 0.6595], ["S", "4e", 0.1519, 0.1623, 0.779], ["S", "4e", 0.2212, 0.7455, 0.409], ["S", "4e", 0.2991, 0.5276, 0.1351], ["S", "4e", 0.3047, 0.0183, 0.148]]}}, "measured": ["Measured at 153 K: a = 6.547 Å, b = 6.928 Å, c = 18.888 Å and β = 110.17° (Yao et al., Inorganic Chemistry, 2002; COD 4319065). The relaxed volume is 22.6% larger. In the measured cell, the relaxed fractional coordinates put every atom within 0.30 Å of its measured place. One Bi atom's 5 nearest S in the measured crystal lie at a mean of 2.81 Å, and in the relaxed one the same atoms lie at a mean of 2.88 Å. Either the calculation or the measurement may be at fault, since published coordinates are often much less sure than the cell."], "notes_on_the_results": {"notes": ["Relaxed CsBiGeS₄: space group P2_1/c, 28 atoms in the primitive cell, 35.21 Å³ per atom, 3.66 g/cm³", "Neighbours: Cs has 8 S at 3.63 to 4.30 Å and 1 Ge at 4.31 Å [2 more S at 4.84 to 4.98 Å]. Bi has 5 S (4 at 2.63 to 2.91 and 1 at 3.32 Å) [1 more S at 3.84 Å]. Ge has 4 S at 2.22 to 2.29 Å [GeS₄ tetrahedron, angles 103 to 117°]. S1 has 1 Ge at 2.29 Å, 2 Bi at 2.63 and 3.32 Å and 1 Cs at 3.69 Å. S2 has 1 Ge at 2.24 Å, 1 Bi at 2.85 Å (Ge–S–Bi 95°) and 3 Cs (1 at 3.83, 1 at 3.87 and 1 at 4.15 Å). S3 and S4 have 1 Ge at 2.22 to 2.27 Å, 1 Bi at 2.67 to 2.91 Å (Ge–S–Bi 87 to 100°) and 2 Cs at 3.63 to 4.30 Å. The shortest Bi–Ge distance is 3.55 Å.", "Formation energy: −0.635 eV per atom, from bcc Cs (space group Im-3m), rhombohedral Bi (space group R-3m), Ge (space group Fd-3m) and orthorhombic S₈ (space group Fddd).", "Magnetism: no moments survive from a start with parallel spins.", "Band gap (RPBE): 2.42 eV, direct, at the zone-boundary point k = (0.5, 0, −1). The valence bands are as high at a point near k = (0.44, 0.13, −0.04), to within 0.01 eV. Spin–orbit coupling, which is left out, may narrow this gap. In our tests on 266 insulators with bismuth, pooled over methods from PBE and r²SCAN to hybrids and G₀W₀, it took 0.45 eV off the gap in the median, and up to 1.7. Here k is in the reciprocal axes of the conventional cell."]}, "run_times": {"this_calculation": ["RPBE single point (28 atoms, 12 k-points, spin-polarised): 45 s on 4 vCPUs (Intel Xeon).", "RPBE relaxation, 3 runs (28 atoms): from 11 s (12 k-points, 2 steps) to 26 s (50 k-points, 2 steps) on 16 vCPUs, summing to 60 s.", "RPBE single point with band energies, 3 runs (28 atoms, 12 k-points): from 11 s (bands at 24 k-points) to 19 s (bands at 39 k-points) on 16 vCPUs (AMD EPYC), summing to 41 s.", "Together these used 30 vCPU-minutes."]}}